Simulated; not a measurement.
{"formula": "V6CP2", "space_group": "C2/m", "property": "electric field gradients and quadrupole couplings", "method": {"name": "r²SCAN", "program": "dft", "known_error": "In our tests on 74 crystals, 83 quadrupole couplings of various elements lay typically 10% from the measured ones, and within 25% four times in five, though small ones can be far off."}, "notes": ["The gradients are for atoms at rest. Vzz is the tensor's principal value of largest size. A coupling is the size of eQVzz/h, for the isotope's tabulated quadrupole moment Q (Stone, IAEA, INDC(NDS)-0833, 2021). A site's number counts its element's sites in the structure's order."], "caution": "Some of these results are doubtful; see the notes after them.", "values": {"sites": {"V1": {"Vzz_1e21_V_per_m2": 4.0, "asymmetry": 0.99, "isotope": "51V", "quadrupole_coupling_size_MHz": 5.03, "highest_NQR_line_MHz": 0.965}, "V2": {"Vzz_1e21_V_per_m2": -1.11, "asymmetry": 0.37, "Vzz_axis": "at 82° to its shortest bond (to P)", "isotope": "51V", "quadrupole_coupling_size_MHz": 1.4, "highest_NQR_line_MHz": 0.296}, "V3": {"Vzz_1e21_V_per_m2": -2.0, "asymmetry": 0.04, "Vzz_axis": "at 53° to its shortest bond (to C)", "isotope": "51V", "quadrupole_coupling_size_MHz": 2.52, "highest_NQR_line_MHz": 0.539}, "C": {"Vzz_1e21_V_per_m2": 0.24, "asymmetry": 0.22}, "P": {"Vzz_1e21_V_per_m2": 2.1, "asymmetry": 0.83}}}, "structure": {"cell": {"a": 9.523, "b": 3.113, "c": 7.213, "beta": 90.92}, "sites": [["V", "4i", 0.0432, 0, 0.7228], ["V", "4i", 0.3548, 0, 0.5626], ["V", "4i", 0.3678, 0, 0.9517], ["C", "2a", 0, 0, 0], ["P", "4i", 0.2585, 0, 0.2496]], "relaxed_in": "r²SCAN", "starting_structure": "a calculated one from the Alexandria database"}, "ground_state": {"method": "r²SCAN", "program": "dft", "energy_above_hull_meV_per_atom": 3, "magnetic_order": "none"}, "notes_on_the_results": {"notes": ["By Löwdin's projections, V1's d orbitals hold 3.98 electrons, and dxy + dx²−y² − (dxz + dyz)/2 − dz² is +0.04, with z along the axis of Vzz; V2's d orbitals hold 4.09 electrons, and dxy + dx²−y² − (dxz + dyz)/2 − dz² is −0.02, with z along the axis of Vzz; V3's d orbitals hold 4.02 electrons, and dxy + dx²−y² − (dxz + dyz)/2 − dz² is −0.08, with z along the axis of Vzz. These counts move charge from anions to cations, so they compare only between sites with like neighbours, and to about 0.03 electron. A positive imbalance makes Vzz more positive, but uneven p orbitals, which aren't counted, often outweigh it.", "At C and P, a coarser mesh of k-points may change the gradient by up to a quarter, or by 0.04 × 10²¹ V/m² where it is small.", "Where the asymmetry is near 1, Vzz's sign and axis say little."]}, "run_times": {"this_property": ["r²SCAN single point with electric field gradients, 2 runs (9 atoms): 14 s (1,764 k-points) and 34 s (3,456 k-points) on 16 vCPUs (AMD EPYC).", "r²SCAN single point (9 atoms, 864 k-points): 14 s on 16 vCPUs (AMD EPYC).", "Together these used 17 vCPU-minutes."]}}